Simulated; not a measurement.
{"formula": "AcMgSnBr", "space_group": "R-3m", "property": "relaxed structure and formation energy", "method": {"name": "r²SCAN+rVV10", "program": "dft", "known_error": "On compounds with a large volume per atom in our tests, it missed measured formation enthalpies by 0.06 eV per atom and volumes by 1.7% on average."}, "notes": ["The values with spin–orbit coupling rest on a further run, with no atom moved. All the others leave it out.", "The hull is built from a list of measured and predicted phases of these elements, in the same method. Most of those were relaxed by a learned potential and then loosely by DFT, which in a few left the potential's cell as it was.", "Our list of phases has no other structure of this formula, so none was compared.", "Actinium has no stable isotope, so this crystal is radioactive.", "With spin–orbit coupling a gap in r²SCAN+rVV10 is usually too narrow, so it needn't be nearer the real one than the gap without."], "caution": "Some of these results are doubtful; see the notes after them.", "values": {"formation_energy_eV_per_atom": -1.175, "energy_above_hull_meV_per_atom": 50, "cohesive_energy_eV_per_atom": 3.83, "band_gap_eV": 0.83, "gap_is_direct": false, "least_direct_gap_eV": 1.18, "density_g_per_cm3": 5.73, "volume_Å3_per_atom": 32.57, "magnetic_order": "none", "formation_energy_with_spin_orbit_eV_per_atom": -1.171, "band_gap_with_spin_orbit_eV": 0.73, "least_direct_gap_with_spin_orbit_eV": 1.16, "dimensions_of_bonding": 3, "is_polar": false, "nearest_neighbours_Å": {"Mg–Sn": 2.93, "Ac–Br": 3.22}, "neighbours": {"Ac": "4 Br (3 at 3.22 and 1 at 3.83 Å) and 3 Sn at 3.32 Å [AcBr₄, all to one side, with angles of 60 and 97°]", "Mg": "4 Sn (1 at 2.93 and 3 at 2.94 Å) and 3 Mg at 3.42 Å", "Sn": "4 Mg (1 at 2.93 and 3 at 2.94 Å) and 3 Ac at 3.32 Å", "Br": "4 Ac (3 at 3.22 and 1 at 3.83 Å)"}, "shortest_distances_of_other_pairs_Å": {"Ac–Mg": 3.91}, "lowest_mixture_of_other_formulas": [{"formula": "Ac4Mg7Sn6", "space_group": "C2/m", "share_of_atoms": 0.354, "formation_energy_eV_per_atom": -0.604, "structure_is_by_analogy": true}, {"formula": "AcBr3", "space_group": "P6_3/m", "share_of_atoms": 0.333, "formation_energy_eV_per_atom": -2.394, "structure_is_from": "the Materials Project"}, {"formula": "Ac4Mg5Sn6", "space_group": "Cmc2_1", "share_of_atoms": 0.312, "formation_energy_eV_per_atom": -0.68, "structure_is_from": "Alexandria"}], "energy_above_that_mixture_meV_per_atom": 50}, "structure": {"cell": {"a": 4.827, "c": 38.738}, "sites": [["Ac", "6c", 0, 0, 0.0965], ["Mg", "6c", 0, 0, 0.3078], ["Sn", "6c", 0, 0, 0.3834], ["Br", "6c", 0, 0, 0.1953]], "relaxed_in": "r²SCAN+rVV10", "before_relaxation": {"source": "a calculated one from the Alexandria database", "space_group": "R-3m", "cell": {"a": 4.796, "c": 42.195}, "sites": [["Ac", "6c", 0, 0, 0.0896], ["Mg", "6c", 0, 0, 0.3095], ["Sn", "6c", 0, 0, 0.3797], ["Br", "6c", 0, 0, 0.2033]]}}, "notes_on_the_results": {"notes": ["DFT reaches this structure both by itself and after a learned potential has taken the relaxation's first steps. No distortion of lower symmetry was looked for, except any that an order of spins or orbitals brings, so the crystal may be unstable against one.", "Through its 4 Br, Ac shares edges with 3 Ac, and corners with 6 Ac (Ac–Br–Ac 97°). That count leaves out Mg and Sn.", "The crystal's strongest bonds, judged by their lengths, formed layers before its relaxation, and now form a three-dimensional network. A bond that joins them, Ac–Br, has shortened from 4.80 to 3.83 Å.", "The formation energy is relative to fcc Ac, hcp Mg, grey Sn and solid Br₂.", "No moments survive from a start with parallel spins.", "The band gap is indirect, from Γ to the zone-boundary point k = (0.5, 0, 0.5). The least direct gap lies at the zone-boundary point k = (0.5, 0, 0.5). Here k is in the reciprocal axes of the conventional cell.", "At its size, the gap in r²SCAN+rVV10 is typically 20 to 40% too narrow, by our tests, and can be under half the real one."]}, "run_times": {"relaxation_and_ground_state": ["The learned potential PET-MAD, first guess at the structure, which DFT may not use (8 atoms): 12 s on 4 vCPUs (Intel Xeon).", "r²SCAN+rVV10 single point, 5 runs (8 atoms): from 32 s (50 k-points) to 68 s (49 k-points, spin-polarised) on 4 vCPUs (Intel Xeon), summing to 4.1 min.", "r²SCAN+rVV10 relaxation, 2 runs (8 atoms): 27 s (169 k-points, 2 steps) and 68 s (100 k-points, 11 steps) on 16 vCPUs (Intel Xeon).", "r²SCAN+rVV10 relaxation, 2 runs (8 atoms, 49 k-points): 82 s (4 steps) and 2.7 min (7 steps) on 4 vCPUs (Intel Xeon).", "r²SCAN+rVV10 single point with band energies (8 atoms, 100 k-points, bands at 81 k-points): 9 s on 16 vCPUs (Intel Xeon).", "r²SCAN+rVV10 single point with band energies (8 atoms, 100 k-points, bands at 29 k-points): 44 s on 4 vCPUs (Intel Xeon).", "r²SCAN+rVV10+SOC single point with band energies, 2 runs (8 atoms, 50 k-points): 38 s (bands at 9 k-points) and 2.3 min (with a search for the band edges over many further k-points) on 16 vCPUs (Intel Xeon).", "Together these used 1.8 vCPU-hours."]}}